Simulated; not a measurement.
{"formula": "Pa2O2Se2S", "space_group": "R-3m", "property": "electric field gradients and quadrupole couplings", "method": {"name": "r²SCAN+rVV10", "program": "dft", "known_error": "In our tests on 74 crystals, 83 quadrupole couplings of various elements lay typically 10% from the measured ones, and within 25% four times in five, though small ones can be far off."}, "notes": ["The gradients are for atoms at rest. Vzz is the tensor's principal value of largest size. A coupling is the size of eQVzz/h, for the isotope's tabulated quadrupole moment Q (Stone, IAEA, INDC(NDS)-0833, 2021).", "Spin–orbit coupling is left out, which can move the gradients at and beside Pa. In our tests it moved some heavy elements' by next to nothing, and Bi's in Bi₂Se₃ by over half.", "The remaining notes are on the crystal's structure and ground state.", "Few compounds of Pa have been made, so a missing competing phase is likelier than usual.", "With spin–orbit coupling a gap in r²SCAN+rVV10 is usually too narrow, so it needn't be nearer the real one than the gap without."], "caution": "The crystal's structure or ground state is in some doubt; see the notes after the results.", "values": {"sites": {"Pa": {"Vzz_1e21_V_per_m2": null}, "O": {"Vzz_1e21_V_per_m2": -2.8, "asymmetry": 0.0, "Vzz_axis": "along c", "isotope": "17O", "quadrupole_coupling_size_MHz": 1.73, "highest_NQR_line_MHz": 0.519}, "Se": {"Vzz_1e21_V_per_m2": 8.6, "asymmetry": 0.0}, "S": {"Vzz_1e21_V_per_m2": 3.62, "asymmetry": 0.0, "isotope": "33S", "quadrupole_coupling_size_MHz": 6.07, "highest_NQR_line_MHz": 3.04}}}, "structure": {"cell": {"a": 3.84, "c": 32.512}, "sites": [["Pa", "6c", 0, 0, 0.398], ["O", "6c", 0, 0, 0.2738], ["Se", "6c", 0, 0, 0.1212], ["S", "3a", 0, 0, 0]], "relaxed_in": "r²SCAN+rVV10", "starting_structure": "a calculated one from the Alexandria database"}, "ground_state": {"method": "r²SCAN+rVV10", "program": "dft", "energy_above_hull_meV_per_atom": 9, "magnetic_order": "none"}, "notes_on_the_results": {"notes": ["In 10²¹ V/m², Vzz comes out as +66.3 (asymmetry 0.00) at Pa. That isn't given as a value, since the f shell may be partly filled, and this calculation can't be relied on for which of its orbitals are filled.", "By Löwdin's projections, O's p orbital along the axis of Vzz holds 1.62 electrons, and the two across it 1.54 each on average. These counts move charge from anions to cations, so they compare only between sites with like neighbours, and to about 0.03 electron. In our tests an imbalance of under 0.2 electron followed the gradient poorly.", "The remaining notes are on the crystal's structure and ground state.", "At its size, the gap in r²SCAN+rVV10 is typically 20 to 40% too narrow, by our tests, and can be under half the real one."]}, "run_times": {"this_property": ["r²SCAN+rVV10 single point with electric field gradients (7 atoms, 338 k-points): 43 s on 4 vCPUs (Intel Xeon).", "r²SCAN+rVV10 single point (7 atoms, 338 k-points): 42 s on 4 vCPUs (Intel Xeon).", "Together these used 5.7 vCPU-minutes."]}}